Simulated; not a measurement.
{"formula": "SrTi(PO4)2", "space_group": "C2/c", "property": "elastic stiffness", "method": {"name": "r²SCAN, from the stresses under strains of about 1% with the atoms relaxed, at 0 K", "program": "dft", "known_error": "In our tests of r²SCAN on semiconductors and insulators without moments, the bulk modulus was typically 6% from the measured one (167 crystals), and the shear modulus 4%, mostly too high (57)."}, "notes": ["The constants are the independent ones, in Voigt's notation, with x along a and y in the plane of a and b.", "The first three moduli are a polycrystal's, as Hill's means of Reuss's and Voigt's bounds, and they give the sound speeds and the Debye temperature. The hydrostatic bulk modulus is a single crystal's, in the limit of zero pressure. The minimum conductivity is Cahill's estimate of what vibrations alone would carry in the same solid fully disordered, at high temperature, and isn't the crystal's.", "An elastically stable crystal can still have unstable vibrations.", "The remaining notes are on the crystal's structure and ground state.", "In a wide-gap oxide of Ti, V, Nb, Ta, Mo or W, the gap in r²SCAN is typically 0 to 15% below the measured edge of absorption, by our tests."], "values": {"bulk_modulus_GPa": 74.7, "shear_modulus_GPa": 49.7, "young_modulus_GPa": 122, "poisson_ratio": 0.23, "elastically_stable": true, "elastic_constants_GPa": {"C11": 95.5, "C12": 51.3, "C13": 27.5, "C22": 212, "C23": 68.6, "C33": 136, "C44": 71.6, "C55": 39.2, "C66": 51.1, "C15": 9.0, "C25": 6.4, "C35": 3.1, "C46": 10.4}, "density_g_per_cm3": 3.47, "hydrostatic_bulk_modulus_GPa": 67.3, "bulk_modulus_bounds_GPa": [67.3, 82.0], "shear_modulus_bounds_GPa": [47.3, 52.1], "universal_anisotropy_index": 0.73, "bulk_over_shear_modulus": 1.5, "young_moduli_along_x_y_z_GPa": [80.7, 162, 112], "linear_compressibilities_along_x_y_z_per_TPa": [8.68, 1.02, 5.16], "longitudinal_sound_speed_km_per_s": 6.38, "transverse_sound_speed_km_per_s": 3.79, "mean_sound_speed_km_per_s": 4.19, "debye_temperature_K": 531, "minimum_lattice_thermal_conductivity_W_per_m_K": 1.4}, "measured": ["Measured: density 3.492 g/cm³ (single crystal, 298 K, X-ray density, single-crystal X-ray diffraction)."], "structure": {"cell": {"a": 16.503, "b": 5.186, "c": 8.154, "beta": 116.66}, "sites": [["Sr", "4e", 0, 0.6839, 0.25], ["Ti", "4c", 0.25, 0.25, 0], ["P", "8f", 0.1422, 0.2375, 0.256], ["O", "8f", 0.0483, 0.2825, 0.1036], ["O", "8f", 0.1455, 0.0227, 0.8525], ["O", "8f", 0.1653, 0.4591, 0.3986], ["O", "8f", 0.2164, 0.2307, 0.1917]], "relaxed_in": "r²SCAN", "starting_structure": "a measured one from the Crystallography Open Database"}, "ground_state": {"method": "r²SCAN", "program": "dft", "energy_above_hull_meV_per_atom": 0, "magnetic_order": "none"}, "run_times": {"this_property": ["r²SCAN relaxation in a fixed cell for the elastic constants, 9 runs (24 atoms, 72 k-points): from 12 s (5 steps) to 30 s (6 steps) on 16 vCPUs (AMD EPYC), summing to 3.1 min."]}}